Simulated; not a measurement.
{"formula": "GaN", "space_group": "P6_3mc", "property": "point defect", "of": {"defect": "Hf on Ga's site"}, "method": {"name": "DD-RSH-CAM supercell at one k-point, with the atoms relaxed from where r²SCAN left them after a search in PBEsol, and corrected for its size, with r²SCAN's changes of energy in a larger supercell of 140 atoms", "program": "VASP 6.6.1, with our DFT code for the band gap and the permittivities, and pydefect 0.10.1 for the correction", "known_error": "Seventeen donors' levels were 0.19 eV from measured ones on average, but the six deeper than 0.1 eV were 0.4 off and the worst 1.7; those tests had no larger supercell and no relaxation in the hybrid. This method failed a later check on impurities of many sorts, though it would have passed without the cases in Ge. It missed 6 of 24 measured levels, and we allowed at most a fifth. With each missed one put at a band edge, it was off by 19% of the gap on average, and a guess of mid-gap by 28%. That leaves out 82 more, which it hadn't settled or hadn't been run for. Of the 17 in hosts other than Ge it missed 3, and was off by 14%, against that guess's 25%."}, "notes": ["Charges from +1 to −1 were calculated, in a supercell of 72 atoms whose images lie 9.5 Å apart. There, at one mean-value k-point, away from Γ, VASP relaxed ten defect structures with PBEsol, and then, with r²SCAN, the best at each charge that the defect held. A relaxation stops, often at its first step in the second functional, once it is predicted to gain under 4 meV more in the first or 8 meV in the second, and that gain is counted. One that runs out of steps may have up to 50 meV left. The size correction (after Kumagai and Oba) uses a static permittivity of 9.6 to 10.6 by axis.", "Only the nearest neighbours are listed, so longer bonds may be left out.", "A shallow level's depth isn't the hybrid's own, since the model takes its mass and permittivity from the study in r²SCAN.", "Spin–orbit coupling is left out, though it is strong in the 5d shell of Hf, so any level or spin that involves that shell is less sure.", "The remaining notes are on the crystal's structure and ground state.", "The gap in r²SCAN is typically 20 to 30% too narrow, by our tests."], "caution": "Some of these results are doubtful; see the notes after them.", "structure": {"cell": {"a": 3.183, "c": 5.183}, "sites": [["Ga", "2b", "1/3", "2/3", 0], ["N", "2b", "1/3", "2/3", 0.3768]], "relaxed_in": "r²SCAN", "starting_structure": "a calculated one from the Materials Project"}, "values": {"host_band_gap_eV": 3.63, "stable_charges": [1, 0], "further_charges_may_be_stable": true, "transition_levels": [{"charges": "+1/0", "above_valence_band_eV": 3.6, "below_conduction_band_eV": 0.03, "kind": "shallow donor"}]}, "ground_state": {"method": "r²SCAN", "program": "our DFT code", "energy_above_hull_meV_per_atom": 0, "magnetic_order": "none"}, "notes_on_the_results": {"notes": ["VASP then relaxed the perfect cell and two of the defect's structures in DD-RSH-CAM, on the same lattice. The perfect cell's atoms hardly moved. The valence-band top is the perfect cell's highest level, moved by r²SCAN's step from its k-point to the true top, and the gap of 3.6 eV is DD-RSH-CAM's by our DFT code. DD-RSH-CAM's share of exact exchange falls from 100% at short range to 18% at long range, which is the inverse of the crystal's electronic permittivity, and is half way between at 0.3 Å.", "With r²SCAN, VASP also relaxed the states that are stable or nearly so in a larger supercell, of 140 atoms whose images lie 12.2 Å apart, and corrected them likewise. That changed their energies by +0.03 eV at +1. DD-RSH-CAM wasn't run in that cell, and its energies at those charges are given the same changes.", "As the Fermi level rises through the gap, the defect's charge goes from +1 to 0. (+1/0) is shallow: no deeper state of its electron was found, and a hydrogen-like model with a calculated band mass of 0.19 free-electron masses binds it by roughly 0.027 eV. No negative state was found to be stable in the gap.", "Counting from the valence-band top, the study from r²SCAN's energies, in HSE06's gap of 3.2 eV, has (+1/0) shallow, about 0.027 eV from the conduction-band bottom by a hydrogen-like model.", "At a charge of +1, it has 4 N at 2.02 Å, where Ga had 4 N at 1.95 Å.", "In DD-RSH-CAM some of the charge is in a band at a charge of 0, so that state is left out.", "The defect's own relaxation in DD-RSH-CAM gained 0.02 eV at +1.", "Where Hf has a partly filled d or f shell, its levels are less sure, since its starting structures and spins come from semilocal functionals, and a hybrid too can misplace such a shell. At a charge of −1 the extra electrons spread widely from each of the search's usual starting structures that settled in PBEsol, whose conduction band lies too low. So three distorted starting structures were relaxed again at a k-point where that band lies 1.28 eV higher. None gave a settled structure with those electrons localised in the gap. A DX centre isn't ruled out.", "These further numbers aren't settled. A state at a charge of 0 isn't counted, since some of the charge is in a band. If it is counted, then by DD-RSH-CAM's own states, at +1 and 0, (+1/0) lies 0.64 eV inside the conduction band. The energy of so spread an electron depends on the cell. At its one k-point, the perfect crystal's lowest empty level lies 1.26 eV above the conduction-band bottom, and the electron gains up to 0.35 eV by exchange with itself.", "The functionals r²SCAN, HSE06 and DD-RSH-CAM agree that this defect can turn positive (a donor level), and that it is stable at a charge of +1 and 0. A level counts here however deep it is, and needn't dope the crystal. Further charges may be stable in each. The one level that can be compared is (+1/0): r²SCAN, HSE06 and DD-RSH-CAM make it shallow by the same hydrogen-like model, and differ by under 1% of the gap. These results aren't independent: each hybrid starts from r²SCAN's structures and spins and tries no other charge, and r²SCAN takes HSE06's band edges.", "Across a series of dopants on Ga's site in this crystal, r²SCAN, HSE06 and DD-RSH-CAM mostly agree on the trend of the levels that all three give as values. Among 13 dopants, 24 pairs of those levels have the same charges and lie at least 5% of the gap apart in some functional, and all three put 23 of these pairs in the same order. That leaves out any level that one of them doesn't settle, on which they may agree less. On whether a dopant can turn positive, negative, both or neither anywhere in the gap, they agree for 11 of the 13 whose stable charges all three give."]}, "run_times": {"this_property": ["Our DFT code, r²SCAN DFPT permittivity and Born charges with their ground state (4 atoms, 486 k-points, further k-points of its own for the field's response): 12 s on 4 vCPUs (Intel Xeon).", "Our DFT code, RPA@r²SCAN dielectric matrix at one q-point with its ground state (4 atoms, 18 k-points, 408 empty bands, 150 eV screening cutoff): 4 s on 4 vCPUs (AMD EPYC).", "Our DFT code, DD-RSH-CAM single point (4 atoms, 245 k-points): 9 s on 16 vCPUs (AMD EPYC).", "Our DFT code, r²SCAN single point (4 atoms, 245 k-points): 5 s on 4 vCPUs (AMD EPYC).", "Our DFT code, HSE06 single point (4 atoms, 245 k-points): 9 s on 16 vCPUs (AMD EPYC).", "Our DFT code, r²SCAN single point with band energies (4 atoms, 486 k-points, bands at 4 k-points): 3 s on 4 vCPUs (AMD EPYC).", "Our DFT code, r²SCAN DFPT Γ-point phonons, permittivity and Born charges with their ground state (4 atoms, 486 k-points, further k-points of its own for the field's response): 17 s on 4 vCPUs (AMD EPYC).", "pydefect, finite-size charge corrections, 11 runs: 2 to 3 s each on 4 vCPUs, summing to 23 s.", "Its runs, timed or not, include those on the perfect crystal, and the semilocal search for the defect's structures."]}}